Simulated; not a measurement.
{"formula": "ZnAu2(CN)4", "space_group": "C2/c", "property": "electronic permittivity and Born charges", "method": {"name": "HSE06 perturbation theory, with the ions held, on the structure from r²SCAN", "program": "dft", "known_error": "In our tests of HSE06 on 19 crystals without moments, the electronic permittivity was typically 2% from the measured one, and at worst 35% too low."}, "notes": ["The indices and the reflectance, at normal incidence, hold well below the gap and above the vibrations, and the polarisability is by Clausius and Mossotti's relation. A single permittivity is a mean over directions, and the single index and the reflectance follow from the mean electronic permittivity. The principal indices are listed lowest first, and the birefringence is their spread.", "Tensors have x along a and y in the plane of a and b, and a Born tensor is that of the atom at its site's listed position, with a row for each direction of the field. An element's sites are numbered in the structure's order.", "The structure's stability wasn't tested in HSE06.", "The values leave out spin–orbit coupling.", "The remaining notes are on the crystal's structure and ground state.", "A real form can lie above another if it is made at high pressure or temperature. DFT can also misrank two forms, as r²SCAN puts rutile above anatase, and hcp Co above bcc.", "The gap in r²SCAN is typically 20 to 30% too narrow, by our tests.", "With spin–orbit coupling a gap in r²SCAN is usually too narrow, so it needn't be nearer the real one than the gap without."], "caution": "Some of these results are doubtful; see the notes after them.", "structure": {"cell": {"a": 9.993, "b": 10.683, "c": 15.686, "beta": 98.73}, "sites": [["Zn", "8f", 0.228, 0.4676, 0.2432], ["Au", "4a", 0, 0, 0], ["Au", "4c", 0.25, 0.25, 0], ["Au", "8f", 0.079, 0.3025, 0.5095], ["C", "8f", 0.0081, 0.3781, 0.0995], ["C", "8f", 0.0881, 0.0051, 0.3956], ["C", "8f", 0.1613, 0.2257, 0.6192], ["C", "8f", 0.2247, 0.3428, 0.8898], ["N", "8f", 0.0685, 0.4202, 0.1618], ["N", "8f", 0.1428, 0.0042, 0.3357], ["N", "8f", 0.2069, 0.1722, 0.681], ["N", "8f", 0.2131, 0.4003, 0.8266]], "relaxed_in": "r²SCAN", "starting_structure": "a measured one from the Crystallography Open Database"}, "values": {"electronic_permittivity": 3.07, "refractive_index": 1.75, "principal_refractive_indices": [1.712, 1.752, 1.792], "birefringence": 0.08, "reflectance_below_the_gap": 0.075, "electronic_polarisability_Å3_per_formula_unit": 20.2, "electronic_permittivity_tensor": [[3.07, 0, 0.01], [0, 2.93, 0], [0.01, 0, 3.21]], "born_charges_e": [{"site": "Zn", "mean": 2.41, "tensor": [[1.99, -0.04, 0], [0.13, 2.04, 0.23], [-0.01, 0, 3.21]]}, {"site": "Au1", "mean": 0.21, "tensor": [[0.12, 0.03, 0.56], [0, 0.63, -0.07], [0.35, -0.07, -0.11]]}, {"site": "Au2", "mean": 0.23, "tensor": [[0.67, 0.01, -0.03], [0.04, 0.19, 0.53], [-0.03, 0.32, -0.18]]}, {"site": "Au3", "mean": 0.18, "tensor": [[0.46, 0.19, -0.43], [0.15, 0.31, 0.47], [-0.17, 0.26, -0.23]]}, {"site": "C1", "mean": 0.32, "tensor": [[-0.05, 0.2, 0.41], [0.28, 0.21, 0.72], [0.31, 0.4, 0.81]]}, {"site": "C2", "mean": 0.3, "tensor": [[0.4, 0.04, -0.73], [0, -0.22, -0.01], [-0.52, -0.06, 0.71]]}, {"site": "C3", "mean": 0.28, "tensor": [[-0.03, -0.25, 0.52], [-0.13, 0.04, -0.46], [0.26, -0.42, 0.84]]}, {"site": "C4", "mean": 0.29, "tensor": [[-0.25, 0.01, -0.02], [-0.02, 0.29, -0.69], [0.02, -0.49, 0.82]]}, {"site": "N1", "mean": -1.03, "tensor": [[-0.81, -0.18, -0.42], [-0.35, -0.77, -0.64], [-0.49, -0.41, -1.51]]}, {"site": "N2", "mean": -1.0, "tensor": [[-1.1, 0.06, 0.74], [0.09, -0.47, -0.04], [0.7, -0.05, -1.44]]}, {"site": "N3", "mean": -0.99, "tensor": [[-0.58, 0.26, -0.41], [0.11, -0.83, 0.42], [-0.31, 0.64, -1.54]]}, {"site": "N4", "mean": -0.99, "tensor": [[-0.42, -0.13, 0.08], [-0.09, -1.02, 0.76], [0.06, 0.63, -1.52]]}]}, "ground_state": {"method": "r²SCAN", "program": "dft", "energy_above_hull_meV_per_atom": 281, "magnetic_order": "none"}, "notes_on_the_results": {"notes": ["Those differ slightly, which adds to the error of any difference between the runs, and can by itself fail a check.", "The field's k-mesh was a little too coarse. So HSE06's response is corrected by two thirds of the change that r²SCAN shows from that mesh to a converged one, since HSE06's electronic permittivity changed by about that share in our tests. Uncorrected, the mean electronic permittivity is 3.04.", "The remaining notes are on the crystal's structure and ground state.", "Another structure of this formula, one from the Materials Project in space group P6_422, lies 8 meV per atom below the crystal.", "The ground state's band edges weren't searched for again with spin–orbit coupling, so its gap with that may be too wide."]}, "run_times": {"this_property": ["HSE06 single point (44 atoms, 4 k-points): 14 s on 16 vCPUs (AMD EPYC).", "HSE06 DFPT permittivity and Born charges with their ground state (44 atoms, 4 k-points): 37 min on 32 vCPUs (Intel Xeon).", "r²SCAN DFPT permittivity and Born charges with their ground state (44 atoms, 4 k-points): 7.0 min on 16 vCPUs (Intel Xeon).", "r²SCAN DFPT permittivity and Born charges with their ground state (44 atoms, 16 k-points, further k-points of its own for the field's response): 89 s on 16 vCPUs (AMD EPYC).", "Together these used 22 vCPU-hours."]}}